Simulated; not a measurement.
{"formula": "Rb2NaIn3Br6", "space_group": "C2/m", "property": "orbital make-up of the electronic states", "method": {"name": "r²SCAN+rVV10, with Löwdin's projections of the states", "program": "our DFT code", "known_error": "In our tests on 61 crystals, our DFT code and VASP agreed within 0.05 eV on a centre and 1 point on a share nine times in ten, but another choice of orbitals often changes a share by 10 to 60% of itself, and typically moves a centre by 0.1 eV, or by 0.3 for an early metal's d and 0.7 for a metal's p."}, "notes": ["Our DFT code projects the states on free atoms' orbitals, made orthogonal by Löwdin's method, and our own script averages over energy, so counts and shares are approximate.", "A shell's centre is the mean energy of the middle 80% of its filled states, over all its element's atoms, and its marks are the means around their 10% and 90% points. Its count includes its share of the bonds, so a formally empty shell has one too.", "Energies are from the valence-band top, and states are counted down to −17 eV. A shell may have gaps between its marks, so its centre is a mean and needn't be a level. Weight in a distant band can pull a mark far out, and the centre too.", "The shares of the highest filled and the lowest empty state are means over any states that are degenerate with them. Those within 0.3 eV can differ, since a flatter band nearby can outweigh that state.", "The rest of the states lies in shells that aren't named, such as most elements' outer s, or in no orbital, as between the atoms. Most metals' empty p shells aren't projected on, so their neighbours' counts and shares take in part of that weight.", "These states are calculated without spin–orbit coupling, which would split Br 4p, In 5p and Rb 4p.", "The remaining notes are on the crystal's structure and ground state.", "The gap of a halide in r²SCAN+rVV10 is typically 25 to 35% too narrow, by our tests."], "values": {"filled_shells": {"Rb 4p": {"electrons_per_atom": 6.0, "centre_eV": -10.16, "lower_mark_eV": -10.2, "upper_mark_eV": -10.1}, "In 5s": {"electrons_per_atom": 1.9, "centre_eV": -2.3, "lower_mark_eV": -4.1, "upper_mark_eV": -0.1}, "In 5p": {"electrons_per_atom": 0.8, "centre_eV": null, "lower_mark_eV": null, "upper_mark_eV": -1.9}, "Br 4p": {"electrons_per_atom": 5.6, "centre_eV": -2.09, "lower_mark_eV": -3.3, "upper_mark_eV": -1.0}}, "shares_within_0.3_eV_of_the_valence_band_top_percent": {"Br 4p": 53, "In 5s": 44, "In 5p": 1, "the rest": 2}, "shares_within_0.3_eV_of_the_conduction_band_bottom_percent": {"In 5p": 68, "Br 4p": 3, "the rest": 28}, "shares_of_the_highest_filled_state_percent": {"Br 4p": 56, "In 5s": 41, "In 5p": 1, "the rest": 2}, "shares_of_the_lowest_empty_state_percent": {"In 5p": 65, "Br 4p": 1, "the rest": 34}}, "structure": {"cell": {"a": 8.132, "b": 13.828, "c": 7.958, "beta": 109.05}, "sites": [["Rb", "4g", 0, 0.3358, 0], ["Na", "2a", 0, 0, 0], ["In", "2d", 0, 0.5, 0.5], ["In", "4h", 0, 0.1703, 0.5], ["Br", "4i", 0.217, 0, 0.7378], ["Br", "8j", 0.2245, 0.1482, 0.2331]], "relaxed_in": "r²SCAN+rVV10", "starting_structure": "a calculated one from the Alexandria database"}, "ground_state": {"method": "r²SCAN+rVV10", "program": "our DFT code", "energy_above_hull_meV_per_atom": 64, "magnetic_order": "none"}, "notes_on_the_results": {"notes": ["Part of In 5p lies far down, among the s bands, which pull its lower mark down to −14.3 eV, and can pull its centre too, which comes out at −3.94 eV, so neither is given as a value.", "The highest energy at which Rb 4p holds most of the states is −10.11 eV, and the next band begins 5.90 eV above that."]}, "run_times": {"this_property": ["Our DFT code, r²SCAN+rVV10 single point with density of states (12 atoms, 4×4×4 k-mesh, 648-point k-mesh for the density of states): 64 s on 16 vCPUs (Intel Xeon)."]}}